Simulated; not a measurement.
{"title": "Selective deposition: a molecule's loss from a full layer of SiMe₂(NMe₂)₂ [bis(dimethylamino)dimethylsilane] on amorphous Al₂O₃ with 7.2 OH per nm², by heat", "notation": "A star marks what is bound to the surface. Where an atom or a bond is called the face's, it may be the layer's.", "scope": "Only a few sorts of loss were searched, and “the by-product” is whatever leaves the layer. The molecule's going back as it came isn't among them. A step that takes a proton of the face's was tried only for a molecule with one nearby. No other isomer of what leaves was searched.", "series": [{"series": "Selective deposition: a molecule's loss from a layer of SiMe₂(NMe₂)₂ [bis(dimethylamino)dimethylsilane] on each surface, by heat", "what_changes": "the surface"}, {"series": "Selective deposition: a molecule's loss from a layer of each inhibitor on amorphous Al₂O₃ with 7.2 OH per nm², by heat", "what_changes": "the inhibitor"}], "method": {"slab": "The slab was cut from a glass that the learned potential PET-MAD-S 1.6 quenched from the melt, and that r²SCAN+rVV10 relaxed to zero stress. Its lower part is held, and carries three split water molecules. That potential placed the water, and annealed the slab, and r²SCAN+rVV10 then chose among several forms. It carries a layer of SiC₄H₁₂N from SiMe₂(NMe₂)₂, held by Si–O bonds, in place of some of the face's H (SiMe₂(NMe₂)₂ + H* → SiC₄H₁₂N* + C₂H₇N), with 2 in the cell, or 1.8 per nm². Learned potentials proposed that packing, and it's full by our own criterion. For each sort of loss up to three molecules were tried, from the half that the potential finds better held (or the nearest pairs, for a disulfide), and the easiest is given. A weaker one may go sooner, and the last ones later. For this record DFT relaxed all but the 52 held atoms of the slab's 145 (Al₃₆Si₂C₈H₃₆N₂O₆₁), in a periodic cell of 10.36 by 10.70 Å at 90° (1.11 nm²) that is 30 Å high.", "dft": "Plane-wave PAW DFT, with a cutoff of 540 eV (around which the plane waves fade out), the Γ point alone, Gaussian smearing of 0.01 eV and a dipole correction. Each gas is one molecule in a box, at the same cutoff. Structures were converged on r²SCAN+rVV10's own forces, to 0.03 eV/Å unless a doubt says otherwise, by our optimiser, in which a learned potential only chooses the next point. Each energy is then a single point with a search for lower electronic states, magnetic ones included. The values in HSE06-D3(BJ), optB88-vdW, rev-vdW-DF2 and ωB97M-V are such single points on r²SCAN+rVV10's structures, and not those methods' own minima or saddles.", "search_for_reactions": "The sorts of reaction were chosen by rule, from the molecule's groups and the face's sites. Each was searched with the potential PET-MAD (PET-MAD-S 1.6, learned from r²SCAN without spin), with D3(BJ) added, from many conformers at a few sites of each kind, by climbing from half-made bonds and by driving them. DFT followed the likeliest paths of the likeliest sorts, going by their tops and by how firmly their products are held. A product is its own path's, and a lower one may lie at another site. A saddle has a negative curvature in DFT, and was followed down on both sides. No barrier was searched for between the layer and a path's own start. A lower path, or another reaction altogether, may exist.", "warnings": "The optimiser's points go through the program's interface for dynamics, which can warn of a trajectory's energy whenever the search jumps to an unrelated structure. A real change of electronic state at a given structure shows against its single point, and is then listed as a doubt.", "states": "All of these are r²SCAN+rVV10's, unless a key names another method. An atom's number is its place in the cell, and a bonded neighbour is any atom within about 1.3 times the sum of the covalent radii, which at a saddle can be a mere contact. Energies count from the surface before the step, with any arriving gas far away. An imaginary wavenumber is from DFT's curvature along a direction that the optimiser's model gave, so its size is a lower limit. A slab's gap and edges are those of the whole thin slab at its k-points, surface states and underside included, so they aren't the material's own. Where a molecule has no bound empty level, its LUMO is a state of its box. The dipole is the whole cell's, and is positive where its positive end is on top. Lists of vibrations hold the other atoms still, and so can give a smaller imaginary one. Positions are those of the molecule and the atoms that hold it, with the vacuum along +z."}, "known_errors": ["This method's transition states missed our check against measurements: r²SCAN+rVV10 put 18 of 19, mostly of small molecules on silicon and metals, lower against the gas than experiments do, and was off by 0.38 eV on average (76% of their mean size, or 3.7 decades in a rate at 250 °C), and rev-vdW-DF2 by 0.30 eV (59%). A second check judged r²SCAN+rVV10's mean errors by pass marks that we fixed beforehand. Its measurements are mostly of small molecules, and its desorptions mostly of weakly bound ones, near 200 K. The 55 free-energy barriers to desorption from metals were 22% off, mostly too high, which passes, but is no better than guessing one value for all (rev-vdW-DF2 was 30% off, mostly too low, and misses). Without Au and Ag r²SCAN+rVV10's error is 32%, which would miss. The 31 on bare oxides and graphite were 18% off, which passes (rev-vdW-DF2 was 29% off, and misses). The 20 prefactors of desorption were 1.5 decades off, mostly too high, which only just passes, but is no better than guessing one value for all. The 16 free-energy barriers to a first reaction on metals were 26% off, mostly too low, which misses (rev-vdW-DF2 was 26% off, mostly too low, and misses). The 14 free-energy barriers to a layer's decomposition on metals were 51% off, mostly too high, which misses, and is no better than guessing one value for all (rev-vdW-DF2 was 50% off, and misses). The worst was four times too high, in a perfect layer that left its fragments no free site, and 3 more layers gave no value. The 10 chances that a precursor reacts at a collision were 4.2 decades off, too high in 8, which misses, and is no better than guessing one value for all (rev-vdW-DF2 was 4.0 decades off, too high in 8, and misses). About half of those references are our estimates from the dose that saturates a face, whereas the calculation is for its best site. The 12 chances that H₂ or CH₄ reacts at a collision with a metal were 1.6 decades off, too high in 12, which passes (rev-vdW-DF2 was 1.0 decades off, too high in 10, and passes). The 43 full layers' densities were 27% off, which misses. On metals the outcome was right for 42 of 43 molecules that react on heating, and 18 of 27 that leave whole, which misses. Another 5 of its slowest cases hadn't ended. No rate was checked for a precursor of Mo, Ru or Hf, on a native oxide, or for any precursor on a layer.", "Outside the rates, energies are electronic ones, extrapolated to no smearing, with no zero-point, thermal or entropy terms and no spin–orbit coupling. They hold for this slab and coverage, and the slab's size wasn't varied for this case.", "The layer is one small, perfect patch, and its neighbours' rearranging adds noise to every energy. A molecule beside a gap, a step or an earlier loss may go much sooner. One that has made further bonds to the face or to its neighbours, which this layer leaves out, may go much later.", "These are calculated steps on ideal slabs, and no forecast of whether or where a film grows, even where the methods agree. A rule that we built on such steps called 22 of 50 published cases of selective deposition rightly (44%), where always saying “no selectivity” gets 25.", "The Al₂O₃ slab isn't in its lowest form. The values here count from the slab as it was prepared, unless they say otherwise."], "doubts": ["This is one patch of 1.1 nm² of one glass, whose sites differ from each other and from other patches'.", "Some of these results are doubtful; see the notes after them."], "reactions": [{"sort": "leaving with a proton of the face's", "equation": "C₄H₁₂NOSi* + H* → C₄H₁₃NOSi", "reacting_bonds": {"where_the_path's_search_began": "with the proton of an OH bonded to two Al, for the first molecule that was tried", "bonds_to_form": ["H109–O108"], "bonds_to_break": ["O85–H109"], "bonds_free_to_break_or_stay": ["O108–Al73"]}, "outcome": "One saddle was found on the path.", "values": [{"quantity": "energy of the highest saddle, from the surface before it", "eV": {"r²SCAN+rVV10": 0.45, "HSE06-D3(BJ)": 0.48, "optB88-vdW": 0.4, "rev-vdW-DF2": 0.39, "ωB97M-V": 0.55}, "agreement": "The slab's 5 methods with dispersion agree on the sign, and span 0.16 eV, or 36% of r²SCAN+rVV10's value."}, {"quantity": "reaction energy with all the products on the surface, from the surface before it", "eV": {"r²SCAN+rVV10": 0.38, "HSE06-D3(BJ)": 0.41, "optB88-vdW": 0.3, "rev-vdW-DF2": 0.32, "ωB97M-V": 0.39}, "agreement": "The slab's 5 methods with dispersion agree on the sign, and span 0.11 eV, or 29% of r²SCAN+rVV10's value."}, {"quantity": "reaction energy with the by-product in the gas, from the surface before it", "eV": {"r²SCAN+rVV10": 1.76, "HSE06-D3(BJ)": 1.86, "optB88-vdW": 1.81, "rev-vdW-DF2": 1.56, "ωB97M-V": 1.78}, "agreement": "The slab's 5 methods with dispersion agree on the sign, and span 0.30 eV, or 17% of r²SCAN+rVV10's value."}, {"quantity": "desorption energy of the by-product, which includes the surface's relaxation afterwards, with no barrier searched for", "eV": {"r²SCAN+rVV10": 1.38, "HSE06-D3(BJ)": 1.45, "optB88-vdW": 1.51, "rev-vdW-DF2": 1.24, "ωB97M-V": 1.39}, "agreement": "The slab's 5 methods with dispersion agree on the sign, and span 0.27 eV, or 20% of r²SCAN+rVV10's value."}], "states": [{"state": "the path's start", "is": "a minimum", "energy_eV": 0.02, "lengths_Å": {"H109–O108": 1.91, "O85–H109": 0.97, "O108–Al73": 1.79}}, {"state": "the saddle", "is": "a saddle", "energy_eV": 0.45, "lengths_Å": {"H109–O108": 1.15, "O85–H109": 1.28, "O108–Al73": 1.99}, "angles_deg": {"O85–H109–O108": 139, "Al73–O108–H109": 72}, "imaginary_wavenumber_per_cm": 668, "bonded_neighbours_Å": {"Al73": "O85 1.84, O82 1.85, O57 1.86, O76 1.87, O108 1.99, H109 1.97", "O85": "Al83 1.76, Al73 1.84", "O108": "H109 1.15, Si110 1.65, Al73 1.99", "H109": "O108 1.15, Al73 1.97"}, "bader_charges_e": {"Al73": 2.59, "O85": -1.61, "O108": -1.58, "H109": 0.64}, "gap_eV": {"r²SCAN+rVV10": 3.61, "HSE06-D3(BJ)": 4.51}, "dipole_e_Å": 0.19, "other_bonds_since_the_reactants": "O74–Al83 parted"}, {"state": "the path's end", "is": "a minimum", "energy_eV": 0.38, "lengths_Å": {"H109–O108": 0.99, "O85–H109": 1.72, "O108–Al73": 2.16}, "bonded_neighbours_Å": {"Al73": "O85 1.77, O57 1.85, O82 1.85, O76 1.88, O108 2.16", "O85": "Al83 1.74, Al73 1.77", "O108": "H109 0.99, Si110 1.67, Al73 2.16", "H109": "O108 0.99"}, "bader_charges_e": {"Al73": 2.59, "O85": -1.67, "O108": -1.53, "H109": 0.65}, "gap_eV": {"r²SCAN+rVV10": 3.7, "HSE06-D3(BJ)": 4.61}, "dipole_e_Å": 0.32, "other_bonds_since_the_reactants": "O74–Al83 parted"}, {"state": "the surface after the step", "is": "a minimum", "bonded_neighbours_Å": {"Al73": "O85 1.71, O57 1.79, O76 1.84, O82 1.86", "O85": "Al73 1.71, Al83 1.75"}, "bader_charges_e": {"Al73": 2.58, "O85": -1.69}, "gap_eV": {"r²SCAN+rVV10": 3.32, "HSE06-D3(BJ)": 4.22}, "band_edges_from_the_vacuum_eV": {"r²SCAN+rVV10": {"highest_filled": -5.3, "lowest_empty": -1.98}, "HSE06-D3(BJ)": {"highest_filled": -5.97, "lowest_empty": -1.75}}, "dipole_e_Å": -0.11, "other_bonds_since_the_reactants": "O74–Al83 parted"}, {"state": "the leaving gas", "is": "a molecule of SiC₄H₁₃NO", "lengths_Å": {"H109–O108": 0.96}, "bonded_neighbours_Å": {"O108": "H109 0.96, Si110 1.65", "H109": "O108 0.96"}, "bader_charges_e": {"O108": -1.43, "H109": 0.58}, "homo_lumo_gap_eV": {"r²SCAN+rVV10": 4.88, "HSE06-D3(BJ)": 5.26}}], "vibrations_at_its_top": {"method": "r²SCAN+rVV10, harmonic, with imaginary wavenumbers written as negative", "moving_atoms": "C4H14AlNO2Si", "zero_point_energy_less_the_reactants_eV": -0.12, "wavenumbers_per_cm": [3106, 3103, 3099, 3096, 3087, 3086, 3049, 3026, 3016, 3014, 2962, 2955, 2883, 1837, 1515, 1496, 1493, 1480, 1459, 1454, 1447, 1443, 1439, 1427, 1308, 1282, 1271, 1269, 1176, 1156, 1123, 1121, 1075, 984, 970, 905, 858, 828, 791, 746, 726, 702, 678, 665, 594, 494, 433, 407, 395, 369, 346, 325, 301, 283, 262, 231, 225, 210, 189, 170, 147, 144, 136, 126, 94, 75, 47, 29, -639]}, "positions_Å": {"the saddle": "O57 2.73 8.52 13.02; Al73 2.79 8.32 14.87; O76 3.49 6.58 14.88; O82 1.02 7.99 15.26; Al83 5.02 10.82 14.28; O85 3.72 9.90 15.04; O108 3.18 8.57 16.80; H109 3.61 9.47 16.24; Si110 2.32 8.66 18.20; C111 1.50 10.32 18.35; H112 0.89 10.43 19.25; H113 2.26 11.10 18.37; H114 0.87 10.53 17.48; C115 3.45 8.27 19.63; H116 2.91 8.25 20.58; H117 4.25 9.01 19.72; H118 3.93 7.30 19.49; C119 -0.10 7.47 18.86; N120 1.08 7.44 17.99; C121 1.55 6.06 17.82; H122 0.12 7.05 19.85; H123 -0.90 6.88 18.40; H124 -0.45 8.49 18.99; H125 2.46 6.04 17.23; H126 0.78 5.48 17.29; H127 1.75 5.57 18.78", "the surface after the step": "O57 2.76 8.55 12.90; Al73 2.85 8.35 14.68; O76 3.51 6.65 14.89; O82 1.11 8.11 15.29; Al83 4.95 10.76 14.39; O85 3.69 9.78 15.11"}}], "rates": {"about": "Rates are by transition-state theory, from each named method's energies on r²SCAN+rVV10's structures, with a value for each temperature. The spread is the range of the methods' logarithms. rev-vdW-DF2 and optB88-vdW are close kin, so their agreement shows little. Gases are ideal, with their translation, rigid rotation, symmetry number and spin. Calculated vibrations are r²SCAN+rVV10's harmonic ones, of the whole molecule and of the surface's light atoms that it engages. A small imaginary one counts as real, and any under 50 cm⁻¹ is raised to that. Every site is taken to cover 0.2 nm², to match the calculated one, to ignore its neighbours and to trap each molecule that strikes it while it's empty. Desorption follows from that by detailed balance. “At once” marks a constant over kT/h, about 10¹³ s⁻¹, where this theory fails and no spread is given. A reaction's rate is how fast an unreacted site is converted for good, if that were its only reaction. A layer's group that leaves as a molecule counts as lost only once it's in the gas. Tunnelling, other conformers and a weakly bound molecule's free gliding are left out, so the spread isn't the whole error. These are single steps on an ideal face, and not rates of growth.", "celsius": [150, 250, 350, 450], "reactions": [{"equation": "C₄H₁₂NOSi* + H* → C₄H₁₃NOSi", "vibrations": "calculated", "over_its_transition_state": {"log10_prefactor_per_second_at_250_C": 12.9, "arrhenius_activation_energy_eV_at_250_C": {"r²SCAN+rVV10": 0.34, "rev-vdW-DF2": 0.27, "optB88-vdW": 0.28, "HSE06-D3(BJ)": 0.37, "ωB97M-V": 0.43}, "log10_rate_constant_per_second": {"r²SCAN+rVV10": [8.9, 9.7, 10.2, 10.6], "rev-vdW-DF2": [9.7, 10.3, 10.7, 11.0], "optB88-vdW": [9.6, 10.2, 10.6, 11.0], "HSE06-D3(BJ)": [8.5, 9.4, 9.9, 10.4], "ωB97M-V": [7.8, 8.8, 9.4, 9.9], "spread": [1.9, 1.5, 1.3, 1.1]}}, "log10_reverse_rate_constant_per_second": {"r²SCAN+rVV10": [12.7, 12.7, 12.7, 12.6], "rev-vdW-DF2": [12.7, 12.7, 12.6, 12.6], "optB88-vdW": [12.4, 12.4, 12.4, 12.5], "HSE06-D3(BJ)": [12.7, 12.7, 12.7, 12.6], "ωB97M-V": [11.7, 11.9, 12.0, 12.0], "spread": [1.0, 0.8, 0.7, 0.6]}, "desorption_of_its_by_product": {"log10_prefactor_per_second_at_250_C": 18.9, "arrhenius_activation_energy_eV_at_250_C": {"r²SCAN+rVV10": 1.29, "rev-vdW-DF2": 1.15, "optB88-vdW": 1.42, "HSE06-D3(BJ)": 1.36, "ωB97M-V": 1.3}, "log10_rate_constant_per_second": {"r²SCAN+rVV10": [3.6, 6.5, 8.5, 9.9], "rev-vdW-DF2": [5.2, 7.8, 9.6, 10.9], "optB88-vdW": [2.0, 5.2, 7.4, 9.0], "HSE06-D3(BJ)": [2.7, 5.8, 7.9, 9.4], "ωB97M-V": [3.4, 6.4, 8.4, 9.8], "spread": [3.2, 2.6, 2.2, 1.9]}}, "log10_rate_per_site_per_second": {"r²SCAN+rVV10": [-0.3, 3.5, 6.0, 7.8], "rev-vdW-DF2": [2.1, 5.4, 7.7, 9.2], "optB88-vdW": [-0.9, 3.0, 5.6, 7.5], "HSE06-D3(BJ)": [-1.5, 2.5, 5.2, 7.1], "ωB97M-V": [-0.5, 3.3, 5.9, 7.7], "spread": [3.6, 2.9, 2.5, 2.1]}}]}, "notes_on_the_results": {"doubts": ["The layer is crowded, in that its weakest molecule gains 0.3 eV less than a lone one in r²SCAN+rVV10. Any one molecule's loss can relieve that, so a fast loss may only thin the layer."]}, "run_times": ["r²SCAN+rVV10 relaxation, with the learned potential PET-MAD choosing the steps, 2 runs (125 to 145 atoms): 62 to 86 s each on 16 vCPUs (AMD EPYC).", "r²SCAN+rVV10 single point, with a search for lower electronic states, 6 runs (125 to 145 atoms): 63 to 80 s each on 16 vCPUs (AMD EPYC).", "search for the step's paths with the learned potential PET-MAD and D3(BJ) (145 atoms): 3,330 s on 32 vCPUs (AMD EPYC).", "r²SCAN+rVV10 search for saddles and their ends in the DFT code, with the learned potential PET-MAD choosing the steps (145 atoms): 644 s on 16 vCPUs (AMD EPYC).", "r²SCAN+rVV10 relaxation of a molecule in the DFT code, with the learned potential PET-MAD choosing the steps (20 atoms): 68 s on 8 vCPUs (AMD EPYC).", "r²SCAN+rVV10 single point of a molecule in the DFT code, with a search for lower electronic states (20 atoms): 56 s on 8 vCPUs (AMD EPYC).", "rev-vdW-DF2 single point of a molecule in the DFT code, with a search for lower electronic states (20 atoms): 34 s on 8 vCPUs (AMD EPYC).", "optB88-vdW single point of a molecule in the DFT code, with a search for lower electronic states (20 atoms): 34 s on 8 vCPUs (AMD EPYC).", "HSE06-D3(BJ) single point of a molecule in the DFT code, with a search for lower electronic states (20 atoms): 9 s on one H200.", "ωB97M-V single point of a molecule in the DFT code, with a search for lower electronic states (20 atoms): 14 s on one H200.", "rev-vdW-DF2 single point, with a search for lower electronic states (145 atoms): 78 s on 16 vCPUs (AMD EPYC).", "optB88-vdW single point, with a search for lower electronic states (145 atoms): 68 s on 16 vCPUs (Intel Xeon).", "HSE06-D3(BJ) single point, with a search for lower electronic states (145 atoms): 16 s on one H200.", "ωB97M-V single point, with a search for lower electronic states (145 atoms): 24 s on one H200.", "rev-vdW-DF2 single points on 3 structures in the DFT code, with a search for lower electronic states (145 atoms): 173 s on 16 vCPUs (AMD EPYC).", "optB88-vdW single points on 3 structures in the DFT code, with a search for lower electronic states (145 atoms): 173 s on 16 vCPUs (Intel Xeon).", "HSE06-D3(BJ) single points on 3 structures in the DFT code, with a search for lower electronic states (145 atoms): 49 s on one H200.", "ωB97M-V single points on 3 structures in the DFT code, with a search for lower electronic states (145 atoms): 73 s on one H200.", "r²SCAN+rVV10 force constants by finite differences in the DFT code, 11 runs (125 to 145 atoms): 88 to 1,743 s each on 16 vCPUs (AMD EPYC, Intel Xeon).", "r²SCAN+rVV10 force constants by finite differences in the DFT code (20 atoms): 1,064 s on 8 vCPUs (AMD EPYC)."]}